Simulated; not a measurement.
{"formula": "SbPS4", "space_group": "P-1", "property": "spin–orbit splittings at the band edges", "method": {"name": "r²SCAN with spin–orbit coupling", "program": "dft", "known_error": "In our tests on 11 semiconductors with no atom heavier than tellurium, r²SCAN's split-off energies were typically 5% under the measured ones (in Carrier and Wei, arXiv:cond-mat/0403409), while its gaps are usually too narrow, and its spin splittings have had only one test against measurement (Sakano et al., arXiv:1205.3005)."}, "notes": ["The bands, and so the gap, were made self-consistent with spin–orbit coupling, with no atom moved.", "The crystal has an inversion, which with time reversal keeps every level twofold, so no band's spins are split.", "Coordinates of k are in the reciprocal axes of the conventional cell.", "The remaining notes are on the crystal's structure and ground state.", "The gap in r²SCAN+rVV10 is typically 20 to 30% too narrow, by our tests."], "structure": {"cell": {"a": 6.322, "b": 13.014, "c": 22.477, "alpha": 89.91, "beta": 90.07, "gamma": 93.39}, "sites": [["Sb", "2i", 0.085, 0.4965, 0.3203], ["Sb", "2i", 0.1194, 0.773, 0.0878], ["Sb", "2i", 0.1436, 0.9837, 0.342], ["Sb", "2i", 0.3522, 0.9945, 0.8212], ["Sb", "2i", 0.385, 0.2706, 0.5869], ["Sb", "2i", 0.4142, 0.4834, 0.8418], ["P", "2i", 0.066, 0.4323, 0.1751], ["P", "2i", 0.114, 0.7965, 0.4467], ["P", "2i", 0.1411, 0.023, 0.1287], ["P", "2i", 0.3572, 0.9337, 0.6752], ["P", "2i", 0.3999, 0.2946, 0.9451], ["P", "2i", 0.4267, 0.5197, 0.6295], ["S", "2i", 0.0066, 0.5787, 0.1997], ["S", "2i", 0.0317, 0.76, 0.3612], ["S", "2i", 0.0502, 0.9126, 0.1895], ["S", "2i", 0.1194, 0.9032, 0.8997], ["S", "2i", 0.1548, 0.1983, 0.5022], ["S", "2i", 0.1578, 0.9253, 0.6037], ["S", "2i", 0.189, 0.1911, 0.9845], ["S", "2i", 0.2133, 0.6468, 0.8476], ["S", "2i", 0.2424, 0.6308, 0.6615], ["S", "2i", 0.1953, 0.8671, 0.7469], ["S", "2i", 0.2645, 0.4458, 0.5601], ["S", "2i", 0.2671, 0.4364, 0.943], ["S", "2i", 0.211, 0.3665, 0.2474], ["S", "2i", 0.282, 0.938, 0.4431], ["S", "2i", 0.2838, 0.9471, 0.0599], ["S", "2i", 0.2626, 0.424, 0.1036], ["S", "2i", 0.301, 0.6949, 0.4873], ["S", "2i", 0.2962, 0.4068, 0.3998], ["S", "2i", 0.3539, 0.1345, 0.1595], ["S", "2i", 0.3331, 0.7017, 0.0025], ["S", "2i", 0.3852, 0.1469, 0.348], ["S", "2i", 0.4526, 0.0795, 0.7004], ["S", "2i", 0.4726, 0.2599, 0.8594], ["S", "2i", 0.4906, 0.409, 0.6901]], "relaxed_in": "r²SCAN+rVV10", "starting_structure": "a measured one from the Crystallography Open Database"}, "values": {"r²SCAN_gap_without_the_coupling_eV": 2.22, "r²SCAN_gap_with_the_coupling_eV": 2.17, "valence_top_at": "zone-boundary point k = (0.5, 0, 0)", "conduction_bottom_at": "zone-boundary point k = (0.5, 0, 0)", "valence_spin_splitting_meV": 0, "valence_spin_splitting_coefficient_α_eV_Å": 0, "conduction_spin_splitting_meV": 0, "conduction_spin_splitting_coefficient_α_eV_Å": 0}, "ground_state": {"method": "r²SCAN+rVV10", "program": "dft", "energy_above_hull_meV_per_atom": 0, "magnetic_order": "none"}, "notes_on_the_results": {"notes": ["Without the coupling, neither edge is a threefold level that lies clear of the other bands, so no split-off energy is given."]}, "run_times": {"this_property": ["r²SCAN single point, 2 runs (72 atoms): 3 s (6 k-points) and 3 s (24 k-points) on one H100 GPU.", "r²SCAN single point with band energies, 3 runs (72 atoms, 6 k-points): from 24 s (bands at 14 k-points) to 55 s (bands at 32 k-points) on 16 vCPUs (AMD EPYC), summing to 2.2 min.", "r²SCAN+SOC single point with band energies (72 atoms, 6 k-points, with a search for the band edges over many further k-points): 2.7 min on 16 vCPUs (AMD EPYC).", "Together these used 77 vCPU-minutes and 6 s of an H100."]}}